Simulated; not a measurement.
{"formula": "ZnTa2O6", "space_group": "Imm2", "property": "spin–orbit splittings at the band edges", "method": {"name": "r²SCAN with spin–orbit coupling", "program": "dft", "known_error": "In our tests on 11 semiconductors with no atom heavier than tellurium, r²SCAN's split-off energies were typically 5% under the measured ones (in Carrier and Wei, arXiv:cond-mat/0403409), while its gaps are usually too narrow, and its spin splittings have had only one test against measurement (Sakano et al., arXiv:1205.3005)."}, "notes": ["The bands, and so the gap, were made self-consistent with spin–orbit coupling, with no atom moved.", "Coordinates of k are in the reciprocal axes of the conventional cell.", "The remaining notes are on the crystal's structure and ground state.", "In a wide-gap oxide of Ti, V, Nb, Ta, Mo or W, the gap in r²SCAN is typically 0 to 15% below the measured edge of absorption, by our tests."], "structure": {"cell": {"a": 5.625, "b": 7.483, "c": 5.152}, "sites": [["Zn", "2a", 0, 0, 0], ["Ta", "4d", 0, 0.2562, 0.4681], ["O", "2a", 0, 0, 0.6196], ["O", "2b", 0, 0.5, 0.352], ["O", "8e", 0.2277, 0.1842, 0.1815]], "relaxed_in": "r²SCAN", "starting_structure": "a calculated one from the Materials Project"}, "values": {"r²SCAN_gap_without_the_coupling_eV": 3.4, "r²SCAN_gap_with_the_coupling_eV": 3.34, "valence_top_at": "near k = (0, 0.29, 0)", "conduction_bottom_at": "near k = (0.03, 0, 0)", "valence_spin_splitting_meV": 3, "conduction_spin_splitting_meV": 18, "conduction_spin_splitting_coefficient_α_eV_Å": 0.29}, "measured": ["Measured on ZnTa2O6 (Pbcn): band gap 4.36 eV."], "ground_state": {"method": "r²SCAN", "program": "dft", "energy_above_hull_meV_per_atom": 47, "magnetic_order": "none"}, "notes_on_the_results": {"notes": ["Without the coupling, neither edge is a threefold level that lies clear of the other bands, so no split-off energy is given.", "Spins at the valence edge: the band's two branches lie 2.9 meV apart. The edge is a valley away from the k-points at which time reversal makes them meet, so it has no linear coefficient.", "Spins at the conduction edge: the band's two branches lie 18 meV apart. The edge lies 0.031 Å⁻¹ from Γ, where time reversal makes them meet, and 4.9 meV lower than the band there. Near Γ they part by 2αk, with a linear coefficient α of 0.29 eV Å along [1 0 0], 0.18 along [0 1 0], and next to nothing at right angles to both. The spins turn the opposite way to k as k goes round the point, in Dresselhaus's pattern. Their component along any one axis makes up at most 76% of their squared length, with each direction of k weighted by its splitting squared. But the spin–orbit field that splits the branches keeps less to one axis than the spins do, since they follow it more fully along some axes than along others. The field's share, which is the largest α² over the sum of α² along α's three principal axes, is 72%, and counts as the overall share. Rashba's pattern makes up 7% of the spins' squared length, with the same weights.", "The remaining notes are on the crystal's structure and ground state.", "The crystal's relaxation began in space group Pmn2_1 with 18 atoms in the primitive cell, and ended within 0.03 Å of the higher symmetry of space group Imm2.", "The crystal lies 47 meV per atom above another structure of this formula, a measured one (COD 2002311) in space group Pbcn."]}, "run_times": {"this_property": ["r²SCAN+SOC single point with band energies (9 atoms, 75 k-points, with a search for the band edges over many further k-points): 16 s on 16 vCPUs (AMD EPYC)."]}}